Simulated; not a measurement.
{"series": "AlN with 3n Mg on cation sites and n W on cation sites, in a cell of 48 formula units, stress-free", "what_changes": "the number n", "about": "These values are gathered from the members' own records, and the series may have further members that aren't given here. A pair of members is compared in the methods that have both. The methods disagree on it if two put it in opposite orders, each by more than any stated margin, and it's otherwise too close to tell if one is within that margin. Signs are counted likewise. A percentage is null where the mean size is within the margin. Agreement between methods doesn't show that they're right.", "quantities": [{"quantity": "the rock salt phase's energy over the wurtzite phase's, in meV per formula unit", "methods_and_checks": ["DFT, from structures that the learned potential PET-MAD proposed. Each semilocal functional has its own relaxations, and any other method is a single point on those of r²SCAN+rVV10. Rock salt's cations are always quasi-random. The nearest checks against measurements follow, for r²SCAN+rVV10. The dopant's share past which rock salt is lower than wurtzite, against where it first appears in films: 33% off on 4 values (mark 25%). This missed our marks. It's 49% against 35 to 40% in AlScN, 37% against 58% in ZnMgO, and 19% against 30% in AlCrN."], "members": [{"member": "n = 0 (Al48N48)", "r²SCAN+rVV10": 300.9, "r²SCAN": 342.2, "PBEsol": 208.7, "LDA": 194.0, "HSE06": 290.4, "RPA@r²SCAN": 313.4}, {"member": "n = 1 (Al44Mg3WN48)", "r²SCAN+rVV10": 243.1, "r²SCAN": 285.3, "PBEsol": 156.6, "LDA": 139.2, "HSE06": 237.9}, {"member": "n = 2 (Al40Mg6W2N48)", "r²SCAN+rVV10": 177.3, "r²SCAN": 220.0, "PBEsol": 97.8, "LDA": 78.1, "HSE06": 176.3}, {"member": "n = 4 (Al32Mg12W4N48)", "r²SCAN+rVV10": 62.6, "r²SCAN": 107.1, "PBEsol": -3.1, "LDA": -29.5, "HSE06": 71.5}, {"member": "n = 6 (Al24Mg18W6N48)", "r²SCAN+rVV10": -35.6, "r²SCAN": 8.3, "PBEsol": -84.9, "LDA": -113.1, "HSE06": -20.2}], "agreement": {"margin": 2.0, "all methods": {"on_each_member's_sign": {"agree": 3, "disagree": 2}, "on_each_pair's_order": {"agree": 10, "disagree": 0}}, "r²SCAN against r²SCAN+rVV10": {"on_each_member's_sign": {"agree": 4, "disagree": 1}, "on_each_pair's_order": {"agree": 10, "disagree": 0}, "mean_difference": 42.9, "mean_absolute_difference_as_percent_of_the_mean_size": 26.2, "mean_absolute_difference_in_changes_between_members_as_percent_of_their_mean_size": 0.9}, "PBEsol against r²SCAN+rVV10": {"on_each_member's_sign": {"agree": 4, "disagree": 1}, "on_each_pair's_order": {"agree": 10, "disagree": 0}, "mean_difference": -74.6, "mean_absolute_difference_as_percent_of_the_mean_size": 45.5, "mean_absolute_difference_in_changes_between_members_as_percent_of_their_mean_size": 12.5}, "LDA against r²SCAN+rVV10": {"on_each_member's_sign": {"agree": 4, "disagree": 1}, "on_each_pair's_order": {"agree": 10, "disagree": 0}, "mean_difference": -95.9, "mean_absolute_difference_as_percent_of_the_mean_size": 58.5, "mean_absolute_difference_in_changes_between_members_as_percent_of_their_mean_size": 8.3}, "HSE06 against r²SCAN+rVV10": {"on_each_member's_sign": {"agree": 5, "disagree": 0}, "on_each_pair's_order": {"agree": 10, "disagree": 0}, "mean_difference": 1.52, "mean_absolute_difference_as_percent_of_the_mean_size": 5.0, "mean_absolute_difference_in_changes_between_members_as_percent_of_their_mean_size": 7.7}}}, {"quantity": "the wurtzite phase's gap, in eV", "methods_and_checks": ["DFT, from structures that the learned potential PET-MAD proposed. Each semilocal functional has its own relaxations, and any other method is a single point on those of r²SCAN+rVV10. The gap counts a defect's level. The nearest checks against measurements follow. The HSE06 gap, against AlScN, AlBN, AlYN and ZnMgO films: 12% off on 13 values (mark 10%); the changes are 39% off; 7 of 8 go the right way. This missed our marks."], "members": [{"member": "n = 0 (Al48N48)", "r²SCAN+rVV10": 4.89, "r²SCAN": 4.9, "PBEsol": 4.11, "LDA": 4.42, "HSE06": 5.63, "G₀W₀@r²SCAN": 6.42}, {"member": "n = 1 (Al44Mg3WN48)", "r²SCAN+rVV10": 2.07, "r²SCAN": 2.08, "PBEsol": 1.79, "LDA": 1.76, "HSE06": 2.95}, {"member": "n = 2 (Al40Mg6W2N48)", "r²SCAN+rVV10": 1.62, "r²SCAN": 1.64, "PBEsol": 1.37, "LDA": 1.33, "HSE06": 2.48}, {"member": "n = 4 (Al32Mg12W4N48)", "r²SCAN+rVV10": 0.65, "r²SCAN": 0.68, "PBEsol": 0.49, "LDA": 0.43, "HSE06": 1.4}, {"member": "n = 6 (Al24Mg18W6N48)", "r²SCAN+rVV10": 0.23, "r²SCAN": 0.25, "PBEsol": 0.14, "LDA": 0.09, "HSE06": 0.88}], "agreement": {"margin": 0.03, "all methods": {"on_each_member's_sign": {"agree": 5, "disagree": 0}, "on_each_pair's_order": {"agree": 10, "disagree": 0}}, "r²SCAN against r²SCAN+rVV10": {"on_each_member's_sign": {"agree": 5, "disagree": 0}, "on_each_pair's_order": {"agree": 10, "disagree": 0}, "mean_difference": 0.018, "mean_absolute_difference_as_percent_of_the_mean_size": 1.0, "mean_absolute_difference_in_changes_between_members_as_percent_of_their_mean_size": 0.5}, "PBEsol against r²SCAN+rVV10": {"on_each_member's_sign": {"agree": 5, "disagree": 0}, "on_each_pair's_order": {"agree": 10, "disagree": 0}, "mean_difference": -0.312, "mean_absolute_difference_as_percent_of_the_mean_size": 16.5, "mean_absolute_difference_in_changes_between_members_as_percent_of_their_mean_size": 14.0}, "LDA against r²SCAN+rVV10": {"on_each_member's_sign": {"agree": 5, "disagree": 0}, "on_each_pair's_order": {"agree": 10, "disagree": 0}, "mean_difference": -0.286, "mean_absolute_difference_as_percent_of_the_mean_size": 15.1, "mean_absolute_difference_in_changes_between_members_as_percent_of_their_mean_size": 7.0}, "HSE06 against r²SCAN+rVV10": {"on_each_member's_sign": {"agree": 5, "disagree": 0}, "on_each_pair's_order": {"agree": 10, "disagree": 0}, "mean_difference": 0.776, "mean_absolute_difference_as_percent_of_the_mean_size": 41.0, "mean_absolute_difference_in_changes_between_members_as_percent_of_their_mean_size": 5.4}}}, {"quantity": "the barrier to uniform reversal by the layered hexagonal structure, in meV per formula unit", "methods_and_checks": ["DFT, from structures that the learned potential PET-MAD proposed. Each semilocal functional has its own relaxations, and any other method is a single point on those of r²SCAN+rVV10. A barrier is its top over the starting state, so it leaves out the larger climb from any lower structure on the way. Barriers have no measured values. The nearest checks against measurements follow, for r²SCAN+rVV10. The steepest slope of a uniform reversal's energy against its polarisation, in stress-free cells, against alloy films' coercive fields: 4.0 times as large on 9 values (mark 50%). This missed our marks. In clamped AlScN it's 6 times. Films switch by nuclei and moving walls. That slope's relative changes, against those of coercive fields: the changes are 39% off; 12 of 14 go the right way. This met our marks."], "members": [{"member": "n = 0 (Al48N48)", "r²SCAN+rVV10": 226.2, "r²SCAN": 234.8, "PBEsol": 194.5, "LDA": 194.1, "HSE06": 223.6, "RPA@r²SCAN": 243.0}, {"member": "n = 1 (Al44Mg3WN48)", "r²SCAN+rVV10": 178.6, "r²SCAN": 187.5, "PBEsol": 149.5, "LDA": 147.0, "HSE06": 177.4}, {"member": "n = 2 (Al40Mg6W2N48)", "r²SCAN+rVV10": 136.5, "r²SCAN": 145.6, "PBEsol": 110.1, "LDA": 105.7, "HSE06": 135.9}, {"member": "n = 4 (Al32Mg12W4N48)", "note": "Its own record lists a doubt. In images of the route by the layered hexagonal structure, the DFT code warned of no_initial_moments. In r²SCAN+rVV10 the top of the route by the layered hexagonal structure has almost no gap, for which the run's four k-points are few.", "r²SCAN+rVV10": 108.3, "r²SCAN": 117.6, "PBEsol": 84.1, "LDA": 77.1, "HSE06": 113.0}, {"member": "n = 6 (Al24Mg18W6N48)", "note": "Its own record lists a doubt. In LDA, the reversed state of the route by the layered hexagonal structure flattened into the non-polar layered structure. In images of the route by the layered hexagonal structure, the DFT code warned of changed_order and lower_state_not_reached. The search for electronic states lowered the top of the route by the layered hexagonal structure by 0.08 eV a cell in r²SCAN+rVV10, 0.10 eV a cell in r²SCAN, 0.07 eV a cell in PBEsol and 0.21 eV a cell in HSE06. The lower energy is used, but the atoms weren't relaxed again in that state. In r²SCAN+rVV10 the top of the route by the layered hexagonal structure has almost no gap, for which the run's four k-points are few. In the r²SCAN+rVV10 relaxation's own k-point and electronic state, the top of the route by the layered hexagonal structure lies at 44.5 meV per formula unit, and not 41.9.", "r²SCAN+rVV10": 41.9, "r²SCAN": 48.1, "PBEsol": 29.1, "HSE06": 49.2}], "agreement": {"margin": 2.0, "all methods": {"on_each_member's_sign": {"agree": 5, "disagree": 0}, "on_each_pair's_order": {"agree": 10, "disagree": 0}}, "r²SCAN against r²SCAN+rVV10": {"on_each_member's_sign": {"agree": 5, "disagree": 0}, "on_each_pair's_order": {"agree": 10, "disagree": 0}, "mean_difference": 8.42, "mean_absolute_difference_as_percent_of_the_mean_size": 6.1, "mean_absolute_difference_in_changes_between_members_as_percent_of_their_mean_size": 1.5}, "PBEsol against r²SCAN+rVV10": {"on_each_member's_sign": {"agree": 5, "disagree": 0}, "on_each_pair's_order": {"agree": 10, "disagree": 0}, "mean_difference": -24.8, "mean_absolute_difference_as_percent_of_the_mean_size": 18.0, "mean_absolute_difference_in_changes_between_members_as_percent_of_their_mean_size": 9.7}, "HSE06 against r²SCAN+rVV10": {"on_each_member's_sign": {"agree": 5, "disagree": 0}, "on_each_pair's_order": {"agree": 10, "disagree": 0}, "mean_difference": 1.52, "mean_absolute_difference_as_percent_of_the_mean_size": 2.4, "mean_absolute_difference_in_changes_between_members_as_percent_of_their_mean_size": 5.9}, "LDA against r²SCAN+rVV10": {"on_each_member's_sign": {"agree": 4, "disagree": 0}, "on_each_pair's_order": {"agree": 6, "disagree": 0}, "mean_difference": -31.4, "mean_absolute_difference_as_percent_of_the_mean_size": 19.4, "mean_absolute_difference_in_changes_between_members_as_percent_of_their_mean_size": 1.1}}}, {"quantity": "the barrier on the lowest free path found, in meV per formula unit", "methods_and_checks": ["DFT, from structures that the learned potential PET-MAD proposed. Each semilocal functional has its own relaxations, and any other method is a single point on those of r²SCAN+rVV10. A barrier is its top over the starting state, so it leaves out the larger climb from any lower structure on the way. On a free path the rows of atoms needn't reverse in step, so its barrier depends on the cell's size. The main method is r²SCAN+rVV10. The other methods have only the saddle that is highest in the main one. Barriers have no measured values. The nearest checks against measurements follow, for r²SCAN+rVV10. The steepest slope of a uniform reversal's energy against its polarisation, in stress-free cells, against alloy films' coercive fields: 4.0 times as large on 9 values (mark 50%). This missed our marks. In clamped AlScN it's 6 times. Films switch by nuclei and moving walls. That slope's relative changes, against those of coercive fields: the changes are 39% off; 12 of 14 go the right way. This met our marks."], "members": [{"member": "n = 0 (Al48N48)", "r²SCAN+rVV10": 95.0, "r²SCAN": 91.4, "PBEsol": 92.5, "LDA": 96.0, "HSE06": 92.0}, {"member": "n = 1 (Al44Mg3WN48)", "r²SCAN+rVV10": 76.9, "r²SCAN": 73.4, "PBEsol": 75.1, "LDA": 78.3, "HSE06": 73.4}, {"member": "n = 2 (Al40Mg6W2N48)", "r²SCAN+rVV10": 73.6, "r²SCAN": 70.1, "PBEsol": 72.0, "LDA": 75.0, "HSE06": 70.4}, {"member": "n = 4 (Al32Mg12W4N48)", "r²SCAN+rVV10": 81.1, "r²SCAN": 79.3, "PBEsol": 76.2, "LDA": 77.3, "HSE06": 79.8}, {"member": "n = 6 (Al24Mg18W6N48)", "note": "Its own record lists a doubt. In LDA no saddle was found near the free path's top, so it has no value there. In r²SCAN+rVV10 the free path's top has almost no gap, for which the run's four k-points are few.", "r²SCAN+rVV10": 38.4, "r²SCAN": 43.7, "PBEsol": 28.6, "HSE06": 41.8}], "agreement": {"margin": 2.0, "all methods": {"on_each_member's_sign": {"agree": 5, "disagree": 0}, "on_each_pair's_order": {"agree": 9, "disagree": 0, "too_close_to_tell": 1}}, "r²SCAN against r²SCAN+rVV10": {"on_each_member's_sign": {"agree": 5, "disagree": 0}, "on_each_pair's_order": {"agree": 10, "disagree": 0}, "mean_difference": -1.42, "mean_absolute_difference_as_percent_of_the_mean_size": 4.8, "mean_absolute_difference_in_changes_between_members_as_percent_of_their_mean_size": 16.2}, "PBEsol against r²SCAN+rVV10": {"on_each_member's_sign": {"agree": 5, "disagree": 0}, "on_each_pair's_order": {"agree": 9, "disagree": 0, "too_close_to_tell": 1}, "mean_difference": -4.12, "mean_absolute_difference_as_percent_of_the_mean_size": 5.6, "mean_absolute_difference_in_changes_between_members_as_percent_of_their_mean_size": 16.2}, "HSE06 against r²SCAN+rVV10": {"on_each_member's_sign": {"agree": 5, "disagree": 0}, "on_each_pair's_order": {"agree": 10, "disagree": 0}, "mean_difference": -1.52, "mean_absolute_difference_as_percent_of_the_mean_size": 3.9, "mean_absolute_difference_in_changes_between_members_as_percent_of_their_mean_size": 13.0}, "LDA against r²SCAN+rVV10": {"on_each_member's_sign": {"agree": 4, "disagree": 0}, "on_each_pair's_order": {"agree": 5, "disagree": 0, "too_close_to_tell": 1}, "mean_difference": 0.0, "mean_absolute_difference_as_percent_of_the_mean_size": 2.3, "mean_absolute_difference_in_changes_between_members_as_percent_of_their_mean_size": 23.4}}}, {"quantity": "the polarisation that reverses by the layered hexagonal structure, in μC/cm²", "methods_and_checks": ["DFT, from structures that the learned potential PET-MAD proposed. Each semilocal functional has its own relaxations, and any other method is a single point on those of r²SCAN+rVV10. The nearest checks against measurements follow, for r²SCAN+rVV10. The polarisation, against the remanent one of AlScN, AlBN, AlYN, AlGdN, GaScN and ZnMgO films: 7% off on 15 values (mark 10%); the changes are 37% off; 6 of 6 go the right way. This met our marks."], "members": [{"member": "n = 0 (Al48N48)", "r²SCAN+rVV10": 135.0, "r²SCAN": 134.7, "PBEsol": 133.8, "LDA": 136.0}, {"member": "n = 1 (Al44Mg3WN48)", "r²SCAN+rVV10": 131.8, "r²SCAN": 131.6, "PBEsol": 130.6, "LDA": 132.6}, {"member": "n = 2 (Al40Mg6W2N48)", "r²SCAN+rVV10": 126.1, "r²SCAN": 126.0, "PBEsol": 124.9, "LDA": 126.7}, {"member": "n = 4 (Al32Mg12W4N48)", "note": "No value, for a reason that its own record gives."}, {"member": "n = 6 (Al24Mg18W6N48)", "note": "No value, for a reason that its own record gives."}], "agreement": {"margin": 0.3, "all methods": {"on_each_member's_sign": {"agree": 3, "disagree": 0}, "on_each_pair's_order": {"agree": 3, "disagree": 0}}, "r²SCAN against r²SCAN+rVV10": {"on_each_member's_sign": {"agree": 3, "disagree": 0}, "on_each_pair's_order": {"agree": 3, "disagree": 0}, "mean_difference": -0.2, "mean_absolute_difference_as_percent_of_the_mean_size": 0.2, "mean_absolute_difference_in_changes_between_members_as_percent_of_their_mean_size": 2.2}, "PBEsol against r²SCAN+rVV10": {"on_each_member's_sign": {"agree": 3, "disagree": 0}, "on_each_pair's_order": {"agree": 3, "disagree": 0}, "mean_difference": -1.2, "mean_absolute_difference_as_percent_of_the_mean_size": 0.9, "mean_absolute_difference_in_changes_between_members_as_percent_of_their_mean_size": 0.0}, "LDA against r²SCAN+rVV10": {"on_each_member's_sign": {"agree": 3, "disagree": 0}, "on_each_pair's_order": {"agree": 3, "disagree": 0}, "mean_difference": 0.8, "mean_absolute_difference_as_percent_of_the_mean_size": 0.6, "mean_absolute_difference_in_changes_between_members_as_percent_of_their_mean_size": 4.5}}}]}